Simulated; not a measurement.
{"formula": "Fe2NiPd6", "space_group": "Fmmm", "property": "magnetic ground state among collinear orders", "method": {"name": "r²SCAN", "program": "dft", "known_error": "On metals of V to Ni other than oxides and halides in our tests, it told rightly whether a magnet has a net moment or is an antiferromagnet in 82 of 96, made strong magnets' net moments 14% too large on average, and gave moments to 13 of 22 that have no magnetic order. Its competing phases and elements may have used any of our builds. Put on one zero, their energies agreed within 0.13 meV per atom in nine of ten, but about one magnetic run in fifty ended in another state."}, "notes": ["The moments are spins alone, and a site's is that within a sphere whose radius is about 0.4 of its atom's shortest bond.", "A label such as Pd1 counts that element's sites, in the structure's order.", "Moments that are too large can reverse the polarisation's sign, as they do in iron.", "In our tests r²SCAN made most magnetic metals' net moments too large, a few by over half. A weak moment can be several times too large, and even a large one may not be real."], "caution": "Some of these results are doubtful; see the notes after them.", "structure": {"cell": {"a": 3.915, "b": 10.901, "c": 11.785}, "sites": [["Fe", "8i", 0, 0, 0.3429], ["Ni", "4a", 0, 0, 0], ["Pd", "8h", 0, 0.3398, 0], ["Pd", "16m", 0, 0.1543, 0.1684]], "relaxed_in": "r²SCAN", "starting_structure": "a calculated one from the Alexandria database"}, "values": {"magnetic_order": "ferromagnetic", "kind_of_order_is_decided_in_this_method": true, "net_moment_μB_per_formula_unit": 9.41, "magnetisation_T": 0.87, "site_moments_μB": {"Fe": 3.47, "Ni": 0.91, "Pd1": 0.32, "Pd2": 0.32}, "spin_polarisation_at_fermi_level_percent": -53, "list_of_orders": [{"order": "parallel spins", "energy_meV_per_magnetic_atom": 0}, {"order": "spins opposed in none of the Fe–Fe pairs at 2.94 Å, none at 3.70 Å and half at 5.80 Å", "energy_meV_per_magnetic_atom": 21}, {"order": "spins opposed in none of the Fe–Fe pairs at 2.94 Å, none at 3.70 Å and all at 5.80 Å", "energy_meV_per_magnetic_atom": 42}, {"order": "spins opposed in all of the Fe–Fe pairs at 2.94 Å, none at 3.70 Å and none at 5.80 Å", "energy_meV_per_magnetic_atom": 71}]}, "ground_state": {"method": "r²SCAN", "program": "dft", "energy_above_hull_meV_per_atom": 0}, "notes_on_the_results": {"notes": ["By their coarse meshes of k-points, the list's energies can be several meV off.", "The polarisation is averaged over about 0.1 eV, and is negative since it favours the minority spin.", "This is the lowest state found from 13 collinear starts. The list's distances and energies, per Fe or Ni atom, are from rougher runs with fewer k-points, on the structure relaxed from parallel spins. With the two compared states relaxed and with the full k-points, the best other state of short period (spins opposed in none of the pairs at 2.94 Å, none at 3.70 Å and all at 5.80 Å) lies 45 meV per Fe or Ni atom higher. An order that turns over less often, as with two layers up and two down, or unevenly, as with one spin in four, lies closer to parallel spins, at +21 meV per Fe or Ni atom with the full k-points, but isn't counted as the best other state. The list leaves out further states, from +78 up."]}}